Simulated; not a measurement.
{"formula": "Al5Ge", "space_group": "Cmmm", "property": "plasma frequency and Fermi velocity", "method": {"name": "r²SCAN", "program": "The DFT code and BoltzTraP2 26.3.1", "known_error": "In our tests on 28 metals, its plasma frequencies missed the measured ones by 13% in the median and were mostly too high, most of all in the magnets Fe and FeSn, at 1.7 and 2.6 times the measured."}, "notes": ["BoltzTraP2 interpolated the bands from 6380 irreducible k-points. The sums over the Fermi surface are at 300 K, without spin–orbit coupling. The plasma frequency is Drude's, unscreened. All electrons are taken to have one mean free path λ, which isn't calculated. Correlations that make electrons heavier are left out."], "values": {"plasma_frequency_eV": 10.6, "rms_fermi_velocity_1e5_m_per_s": 13.7, "resistivity_times_mean_free_path_1e-16_ohm_m2": 6.33, "lowest_plasma_frequency_eV": 10.22, "highest_plasma_frequency_eV": 10.89, "resistivity_times_mean_free_path_along_best_axis_1e-16_ohm_m2": 6.01, "resistivity_times_mean_free_path_along_worst_axis_1e-16_ohm_m2": 6.87}, "structure": {"cell": {"a": 3.998, "b": 12.107, "c": 4.027}, "sites": [["Al", "2a", 0, 0, 0], ["Al", "4i", 0, 0.3309, 0], ["Al", "4j", 0, 0.1693, 0.5], ["Ge", "2c", 0.5, 0, 0.5]], "relaxed_in": "r²SCAN", "starting_structure": "a calculated one from the Alexandria database"}, "ground_state": {"method": "r²SCAN", "program": "dft", "energy_above_hull_meV_per_atom": 105, "magnetic_order": "none"}, "notes_on_the_results": {"notes": ["The plasma frequency is 10.89 eV along a, 10.67 along c and 10.22 along b, with a root mean square of 10.60. On their own k-mesh, these sums have 0.37 states per eV and atom at the Fermi level.", "The resistivity times λ is 6.01 × 10⁻¹⁶ Ω m² along a, 6.17 along c and 6.87 along b, with a harmonic mean of 6.33."]}, "run_times": {"this_property": ["r²SCAN single point with band energies (6 atoms, 480 k-points, bands at 136 k-points): 12 s on 4 vCPUs (AMD EPYC).", "r²SCAN single point with band energies, 10 runs (6 atoms, 480 k-points): from 7 s (bands at 342 k-points) to 16 s (bands at 2,126 k-points) on 16 vCPUs (AMD EPYC), summing to 1.8 min.", "BoltzTraP2, band interpolation and Boltzmann transport, 4 runs (6 atoms): from 9 s (5 bands, 136 irreducible k-points) to 33 s (7 bands, 2,346 irreducible k-points) on 4 vCPUs (AMD EPYC), summing to 64 s.", "BoltzTraP2, band interpolation and Boltzmann transport (6 atoms, 7 bands, 6,380 irreducible k-points): 1.9 min on 32 vCPUs (AMD EPYC).", "Together these used 94 vCPU-minutes."]}}